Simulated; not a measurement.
{"formula": "Rb2NaAl3F12", "space_group": "P2_1/m", "property": "lattice thermal conductivity", "of": {"temperature_K": 600}, "method": {"name": "the phonons' Boltzmann equation with three-phonon, four-phonon and isotope scattering, and wave-like tunnelling between branches, on forces from r²SCAN", "program": "The DFT code, phono3py 4.13 and FourPhonon 1.3, with our own scripts for the force constants", "known_error": "In our tests near 300 K, some in PBEsol, crystals that were too anharmonic for this method or had imaginary modes came out at 0.3 to 4 times the measured value."}, "notes": ["An element's sites are numbered in the order in which the structure lists them.", "Wavevectors q are in the reciprocal axes of the conventional cell.", "The remaining notes are on the crystal's structure and ground state.", "The gap of a halide in r²SCAN is typically 25 to 35% too narrow, by our tests."], "caution": "Some of these results are doubtful; see the notes after them.", "values": {"conductivity_W_per_m_K": null}, "structure": {"cell": {"a": 7.081, "b": 6.982, "c": 9.822, "beta": 90.88}, "sites": [["Rb", "2e", 0.0041, 0.25, 0.3858], ["Rb", "2e", 0.5254, 0.25, 0.1399], ["Na", "2e", 0.2143, 0.25, 0.7446], ["Al", "2a", 0, 0, 0], ["Al", "2d", 0.5, 0, 0.5], ["Al", "2e", 0.7054, 0.25, 0.7741], ["F", "2e", 0.0787, 0.25, 0.0054], ["F", "2e", 0.4906, 0.25, 0.8622], ["F", "2e", 0.5139, 0.25, 0.4438], ["F", "2e", 0.9117, 0.25, 0.6797], ["F", "4f", 0.1368, 0.5343, 0.8546], ["F", "4f", 0.2052, 0.564, 0.109], ["F", "4f", 0.2751, 0.0407, 0.5674], ["F", "4f", 0.3918, 0.5583, 0.3345]], "relaxed_in": "r²SCAN", "starting_structure": "a measured one from the Crystallography Open Database"}, "ground_state": {"method": "r²SCAN", "program": "dft", "energy_above_hull_meV_per_atom": 0, "magnetic_order": "none"}, "notes_on_the_results": {"notes": ["The conductivity isn't settled, since at 600 K the calculated widths of its phonons are on average 9.3% of their frequencies, and we trust this perturbation theory only up to 8%. Without four-phonon scattering, whose calculated rates are unsure once they are so high, the mean width would be 6.2%. The fitted force constants give no imaginary phonon.", "The solution itself came to 1.26 W/(m K), as a mean over directions. That and the figures below may be far off, and count as no values. In our tests, crystals that were too anharmonic mostly came out at 0.4 to 0.9 times their measured conductivities, but CuI at 4 times. The force constants were fitted to the forces in 70 randomly displaced supercells, with Born charges found by perturbation theory with r²SCAN.", "By direction, the solution came to 0.97 W/(m K) along a, 1.53 along b and 1.25 along c, and its principal values are 0.66, 1.53 and 1.58. The lowest lies 36° from a.", "The heat capacity is 2.88 MJ/(m³ K). In displacements as large as classical thermal motion's, the cubic forces are 24% of the harmonic ones. The strongest bonds set that figure, which says little of a loosely held atom. Over all the modes, most of which carry little heat, the phonons' widths are on average 9.3% of their frequencies, and would be 6.2% without four-phonon scattering. Four-phonon collisions make 25% of the scattering of those that carry the heat.", "Half of the heat is carried by phonons below 230 cm⁻¹, and nine tenths below 563, in a spectrum that reaches 789. Half is carried by free paths of over 0.75 nm, in modes that hold 4.4% of the heat capacity. Half is carried by phonons that are faster than 2.3 km/s, and half by those that live longer than 0.33 ps. These medians follow whichever modes still carry the heat, so more scattering can raise them. Those figures are of the mean over directions. In the worst one, half of the heat is carried by modes that hold 0.26% of the heat capacity, and the carriers' velocities have a median component that way of 1.6 km/s, and their lifetimes a median of 1.5 ps. In the best, those are 2.0%, 2.1 km/s and 0.33 ps.", "By frequency, in steps of 100 cm⁻¹ from zero, the shares of the heat are 37, 11, 4, 14, 14, 13 and 4%, with 4% above 700. By branch, counted from the lowest at each wavevector, the first 6 carry 10, 14, 5, 2, 1 and 1%, and the other 102 together 68%.", "These are the 8 modes with the largest shares of the heat on this mesh of 125 wavevectors, each with its number of equivalent wavevectors, its frequency, speed and lifetime, and their joint share: branch 2 at q = (1/5, 0, 0), ×2, 27 cm⁻¹, 2.8 km/s, 7.3 ps, 3.7%; branch 1 at q = (0, 0, 1/5), ×2, 20 cm⁻¹, 2.8 km/s, 10 ps, 3.2%; branch 3 at q = (0, 0, 1/5), ×2, 34 cm⁻¹, 4.7 km/s, 3.0 ps, 2.6%; branch 2 at q = (0, 0, 1/5), ×2, 22 cm⁻¹, 3.0 km/s, 6.8 ps, 2.5%; branch 2 at q = (0, 1/5, 0), ×2, 34 cm⁻¹, 3.1 km/s, 3.0 ps, 1.9%; branch 2 at q = (0, 1/5, 1/5), ×4, 37 cm⁻¹, 2.5 km/s, 2.6 ps, 1.7%; branch 3 at q = (1/5, 0, 0), ×2, 41 cm⁻¹, 4.0 km/s, 1.6 ps, 1.6%; branch 1 at q = (0, 1/5, 1/5), ×4, 29 cm⁻¹, 2.3 km/s, 2.1 ps, 1.1%. The modes nearest Γ also stand for the longer waves that the mesh misses, so their shares, and those of the lowest frequencies, depend on the mesh. The four-phonon rates are sampled at random, so the lifetime and share of a mode that is scattered mostly that way can be far off.", "It would be 14% higher without four-phonon scattering, the same with one isotope of each element, and the same by relaxation times, which treat every collision as resisting the flow. Tunnelling between modes gives 64% of it, or 0.81 W/(m K), which is left out of the shares of the heat above. Our own correction for the longest sound waves, which phono3py's mesh samples poorly, gives 3% of the conductivity. In grains of 100 nm, whose walls scatter every phonon, it is 1.24 W/(m K), or 98% as much. That includes 0.81 W/(m K) of tunnelling, which was calculated again with the walls' scattering added to the modes' widths. Of the heat in those grains, tunnelling aside, half is carried below 282 cm⁻¹ and nine tenths below 565, and the lowest three branches carry 27%. With tunnelling, the conductivity within such a grain is 0.96 W/(m K) along a, 1.52 along b and 1.22 along c. Tunnelling isn't calculated again for the mean values without four-phonon scattering and with one isotope of each element, but is held at 0.81 W/(m K).", "By the fitted force constants, the lowest optical mode at Γ is 46 cm⁻¹, moving the atoms mostly along b, with 96% of its kinetic energy on Rb (50% on Rb2 and 46% on Rb1); and the lowest mode of the waves that double the cell, at q = (1/2, 0, 1/2), is 26 cm⁻¹, with 65% of its kinetic energy on Rb (63% on Rb2) and 34% on F. Under 40 cm⁻¹ the fit can be off by tens of cm⁻¹, and can hide a weak instability. A mode can be low because its atoms are heavy, so these shares needn't show which atom is held most loosely.", "At 600 K its phonons are strongly damped. Heat then also shifts their frequencies, which is left out, and can change the value by a third or more.", "A separate calculation of its harmonic spectrum, by frozen waves, found no imaginary mode at its own wavevectors."]}, "run_times": {"this_property": ["Drawing of randomly displaced supercells: 5 s on 4 vCPUs (Intel Xeon).", "r²SCAN single point, 74 runs: from 8 s (108 atoms, 2 k-points) to 93 s (180 atoms, 6 k-points) on 16 vCPUs (Intel Xeon), summing to 30 min.", "r²SCAN DFPT permittivity and Born charges with their ground state (36 atoms, 24 k-points, further k-points of its own for the field's response): 47 s on 16 vCPUs (Intel Xeon).", "phono3py and FourPhonon, phonon Boltzmann transport with three-phonon scattering and randomly sampled four-phonon processes, after a fit of force constants to given forces (36 atoms, 125 three-phonon q-points): 9.3 min on 16 vCPUs (Intel Xeon).", "Together these used 11 vCPU-hours."]}}